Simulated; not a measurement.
{"series": "Two layers of PtS₂, antiparallel", "what_changes": "the vertical pressure", "about": "These values are gathered from the members' own records, and the series may have further members that aren't given here. A pair of members is compared in the methods that have both. The methods disagree on it if two put it in opposite orders, each by more than any stated margin, and it's otherwise too close to tell if one is within that margin. Signs are counted likewise. A percentage is null where the mean size is within the margin. Agreement between methods doesn't show that they're right.", "quantities": [{"quantity": "the size of the change in the potential's step between the two hollow stackings, in mV", "methods_and_checks": ["Plane-wave PAW DFT in VASP, for free-standing layers with static nuclei, each in its method's own structure. Any values in HSE06 or the RPA are instead single points on the r²SCAN+rVV10 structures. Each layer's type of structure is assumed, and it may never have been made in that form. r²SCAN+rVV10's steps are 10% off measured ones in bilayers and 20% in thicker stacks, for BN and dichalcogenides. It puts MoS₂'s above those of WS₂, MoSe₂ and WSe₂, where the one study of all four puts it lowest. Barriers, binding energies and gaps weren't checked against measurements, and the one wall's width that was is 51% too large. "], "members": [{"member": "0 GPa", "r²SCAN+rVV10": 191.3, "LDA": 280.2, "HSE06-D3(BJ)": 183.7}, {"member": "1 GPa", "r²SCAN+rVV10": 235.4, "LDA": 311.3, "HSE06-D3(BJ)": 231.4}, {"member": "2 GPa", "r²SCAN+rVV10": 269.5, "LDA": 334.0, "HSE06-D3(BJ)": 268.8}, {"member": "4 GPa", "r²SCAN+rVV10": 320.4, "LDA": 363.6, "HSE06-D3(BJ)": 327.5}, {"member": "8 GPa", "r²SCAN+rVV10": 385.1, "LDA": 399.3, "HSE06-D3(BJ)": 404.6}], "agreement": {"all methods": {"on_each_member's_sign": {"agree": 5, "disagree": 0}, "on_each_pair's_order": {"agree": 10, "disagree": 0}}, "LDA against r²SCAN+rVV10": {"on_each_member's_sign": {"agree": 5, "disagree": 0}, "on_each_pair's_order": {"agree": 10, "disagree": 0}, "mean_difference": 57.3, "mean_absolute_difference_as_percent_of_the_mean_size": 20.5, "mean_absolute_difference_in_changes_between_members_as_percent_of_their_mean_size": 38.5}, "HSE06-D3(BJ) against r²SCAN+rVV10": {"on_each_member's_sign": {"agree": 5, "disagree": 0}, "on_each_pair's_order": {"agree": 10, "disagree": 0}, "mean_difference": 2.86, "mean_absolute_difference_as_percent_of_the_mean_size": 2.8, "mean_absolute_difference_in_changes_between_members_as_percent_of_their_mean_size": 13.8}}}, {"quantity": "the barrier to sliding out of the lower hollow, in meV per cell"}, {"quantity": "the spacing in the lower hollow, in Å", "methods_and_checks": ["Plane-wave PAW DFT in VASP, for free-standing layers with static nuclei, each in its method's own structure. Any values in HSE06 or the RPA are instead single points on the r²SCAN+rVV10 structures. Each layer's type of structure is assumed, and it may never have been made in that form. r²SCAN+rVV10's steps are 10% off measured ones in bilayers and 20% in thicker stacks, for BN and dichalcogenides. It puts MoS₂'s above those of WS₂, MoSe₂ and WSe₂, where the one study of all four puts it lowest. Barriers, binding energies and gaps weren't checked against measurements, and the one wall's width that was is 51% too large. "], "members": [{"member": "0 GPa", "r²SCAN+rVV10": 2.922, "LDA": 2.634}, {"member": "1 GPa", "r²SCAN+rVV10": 2.785, "LDA": 2.532}, {"member": "2 GPa", "r²SCAN+rVV10": 2.688, "LDA": 2.456}, {"member": "4 GPa", "r²SCAN+rVV10": 2.546, "LDA": 2.348}, {"member": "8 GPa", "r²SCAN+rVV10": 2.362, "LDA": 2.2}], "agreement": {"margin": 0.005, "all methods": {"on_each_member's_sign": {"agree": 5, "disagree": 0}, "on_each_pair's_order": {"agree": 10, "disagree": 0}}, "LDA against r²SCAN+rVV10": {"on_each_member's_sign": {"agree": 5, "disagree": 0}, "on_each_pair's_order": {"agree": 10, "disagree": 0}, "mean_difference": -0.227, "mean_absolute_difference_as_percent_of_the_mean_size": 8.5, "mean_absolute_difference_in_changes_between_members_as_percent_of_their_mean_size": 22.6}}}, {"quantity": "the gap in the hollow that is lower in r²SCAN+rVV10, in eV", "methods_and_checks": ["Plane-wave PAW DFT in VASP, for free-standing layers with static nuclei, each in its method's own structure. Any values in HSE06 or the RPA are instead single points on the r²SCAN+rVV10 structures. Each layer's type of structure is assumed, and it may never have been made in that form. r²SCAN+rVV10's steps are 10% off measured ones in bilayers and 20% in thicker stacks, for BN and dichalcogenides. It puts MoS₂'s above those of WS₂, MoSe₂ and WSe₂, where the one study of all four puts it lowest. Barriers, binding energies and gaps weren't checked against measurements, and the one wall's width that was is 51% too large. "], "members": [{"member": "0 GPa", "r²SCAN+rVV10": 1.356, "LDA": 0.916, "HSE06": 1.944}, {"member": "1 GPa", "r²SCAN+rVV10": 1.269, "LDA": 0.859, "HSE06": 1.84}, {"member": "2 GPa", "r²SCAN+rVV10": 1.208, "LDA": 0.821, "HSE06": 1.764}, {"member": "4 GPa", "r²SCAN+rVV10": 1.118, "LDA": 0.775, "HSE06": 1.654}, {"member": "8 GPa", "r²SCAN+rVV10": 1.016, "LDA": 0.724, "HSE06": 1.514}], "agreement": {"margin": 0.02, "all methods": {"on_each_member's_sign": {"agree": 5, "disagree": 0}, "on_each_pair's_order": {"agree": 10, "disagree": 0}}, "LDA against r²SCAN+rVV10": {"on_each_member's_sign": {"agree": 5, "disagree": 0}, "on_each_pair's_order": {"agree": 10, "disagree": 0}, "mean_difference": -0.374, "mean_absolute_difference_as_percent_of_the_mean_size": 31.4, "mean_absolute_difference_in_changes_between_members_as_percent_of_their_mean_size": 43.7}, "HSE06 against r²SCAN+rVV10": {"on_each_member's_sign": {"agree": 5, "disagree": 0}, "on_each_pair's_order": {"agree": 10, "disagree": 0}, "mean_difference": 0.55, "mean_absolute_difference_as_percent_of_the_mean_size": 46.1, "mean_absolute_difference_in_changes_between_members_as_percent_of_their_mean_size": 25.9}}}, {"quantity": "a lone shear wall's width in the continuum model, in nm", "methods_and_checks": ["Plane-wave PAW DFT in VASP, for free-standing layers with static nuclei, each in its method's own structure. Any values in HSE06 or the RPA are instead single points on the r²SCAN+rVV10 structures. Each layer's type of structure is assumed, and it may never have been made in that form. r²SCAN+rVV10's steps are 10% off measured ones in bilayers and 20% in thicker stacks, for BN and dichalcogenides. It puts MoS₂'s above those of WS₂, MoSe₂ and WSe₂, where the one study of all four puts it lowest. Barriers, binding energies and gaps weren't checked against measurements, and the one wall's width that was is 51% too large. "], "members": [{"member": "0 GPa", "r²SCAN+rVV10": 3.29, "LDA": 2.73}, {"member": "1 GPa", "r²SCAN+rVV10": 2.79, "LDA": 2.39}, {"member": "2 GPa", "r²SCAN+rVV10": 2.48, "LDA": 2.18}, {"member": "4 GPa", "r²SCAN+rVV10": 2.12, "LDA": 1.91}, {"member": "8 GPa", "r²SCAN+rVV10": 1.76, "LDA": 1.63}], "agreement": {"margin": 0.05, "all methods": {"on_each_member's_sign": {"agree": 5, "disagree": 0}, "on_each_pair's_order": {"agree": 10, "disagree": 0}}, "LDA against r²SCAN+rVV10": {"on_each_member's_sign": {"agree": 5, "disagree": 0}, "on_each_pair's_order": {"agree": 10, "disagree": 0}, "mean_difference": -0.32, "mean_absolute_difference_as_percent_of_the_mean_size": 12.9, "mean_absolute_difference_in_changes_between_members_as_percent_of_their_mean_size": 28.2}}}]}